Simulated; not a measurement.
{"formula": "MnCo5", "space_group": "P-62m", "property": "plasma frequency and Fermi velocity", "method": {"name": "r²SCAN", "program": "The DFT code and BoltzTraP2 26.3.1", "known_error": "In our tests on 28 metals, its plasma frequencies missed the measured ones by 13% in the median and were mostly too high, most of all in the magnets Fe and FeSn, at 1.7 and 2.6 times the measured."}, "notes": ["BoltzTraP2 interpolated the bands from 576 irreducible k-points. The sums over the Fermi surface are at 300 K, without spin–orbit coupling. The plasma frequency is Drude's, unscreened. All electrons are taken to have one mean free path λ, which isn't calculated. Correlations that make electrons heavier are left out.", "These are the figures of the magnetic order that is given, and can change much with that order.", "The remaining notes are on the crystal's structure and ground state.", "r²SCAN puts the magnetic metals Cr, Fe and Co too low in energy beside many of their compounds, so one that has been made can seem unstable, most of all where that element is among its competing phases.", "r²SCAN can give a metal moments that are too large, or that the real one lacks, and can choose the wrong order."], "structure": {"cell": {"a": 4.308, "c": 4.198}, "sites": [["Mn", "1a", 0, 0, 0], ["Co", "2c", "1/3", "2/3", 0], ["Co", "3g", 0.336, 0, 0.5]], "relaxed_in": "r²SCAN", "starting_structure": "a calculated one from the Alexandria database"}, "values": {"plasma_frequency_eV": 5.92, "rms_fermi_velocity_1e5_m_per_s": 4.65, "resistivity_times_mean_free_path_1e-16_ohm_m2": 8.95, "lowest_plasma_frequency_eV": 5.63, "highest_plasma_frequency_eV": 6.06, "resistivity_times_mean_free_path_along_best_axis_1e-16_ohm_m2": 8.58, "resistivity_times_mean_free_path_along_worst_axis_1e-16_ohm_m2": 9.77, "spin_polarisation_of_current_percent": 69}, "ground_state": {"method": "r²SCAN", "program": "dft", "energy_above_hull_meV_per_atom": 160, "magnetic_order": "ferromagnetic"}, "notes_on_the_results": {"notes": ["The plasma frequency is 6.06 eV in the ab plane and 5.63 along c, with a root mean square of 5.92.", "The resistivity times λ is 8.58 × 10⁻¹⁶ Ω m² in the ab plane and 9.77 along c, with a harmonic mean of 8.95.", "The mean plasma frequency is 5.44 eV for the majority spin and 2.33 eV for the minority spin, which add in squares. In these sums the two spins have 0.14 and 0.56 states per eV and atom, with root-mean-square velocities of 9.71 and 2.03 × 10⁵ m/s. With one relaxation time, the current's spin polarisation is 69%, in favour of the majority spin."]}, "run_times": {"this_property": ["r²SCAN single point with band energies (6 atoms, 12×12×12 k-mesh, bands at 96 k-points, spin-polarised): 46 s on 4 vCPUs (AMD EPYC).", "r²SCAN single point with band energies, 5 runs (6 atoms, 12×12×12 k-mesh, spin-polarised): from 13 s (bands at 288 k-points) to 25 s (bands at 320 k-points) on 16 vCPUs (AMD EPYC), summing to 1.7 min.", "BoltzTraP2, band interpolation and Boltzmann transport, 3 runs (6 atoms, 13 bands): from 23 s (243 irreducible k-points) to 36 s (576 irreducible k-points) on 4 vCPUs (AMD EPYC), summing to 84 s.", "Together these used 36 vCPU-minutes."]}}